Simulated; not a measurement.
{"formula": "AlF3", "space_group": "R-3c", "property": "point defect", "of": {"defect": "O on F's site"}, "method": {"name": "HSE06 supercell at one k-point, with the atoms relaxed from where r²SCAN left them after a search in PBEsol, and corrected for its size, with r²SCAN's changes of energy in a larger supercell of 152 atoms", "program": "VASP 6.6.1, with our DFT code for the band gap and the permittivities, and pydefect 0.10.1 for the correction", "known_error": "Only two deep acceptors' levels were checked, which were 0.06 and 0.13 eV deeper than measured; those tests had no larger supercell and no relaxation in the hybrid."}, "notes": ["Charges from +1 to −1 were calculated, in a supercell of 64 atoms whose images lie 9.8 Å apart. There, at one mean-value k-point, away from Γ, VASP relaxed twelve defect structures with PBEsol, and then, with r²SCAN, the best at each charge that the defect held. A relaxation stops, often at its first step in the second functional, once it is predicted to gain under 4 meV more in the first or 8 meV in the second, and that gain is counted. One that runs out of steps may have up to 50 meV left. The size correction (after Kumagai and Oba) uses a static permittivity of 4.7 to 4.9 by axis.", "Each charge's spin was chosen in PBEsol, at a k-point that splits degenerate levels, so a higher one may be the true one. Only the nearest neighbours are listed, so longer bonds may be left out.", "The remaining notes are on the crystal's structure and ground state.", "The gap of a halide in r²SCAN is typically 25 to 35% too narrow, by our tests."], "caution": "Some of these results are doubtful; see the notes after them.", "values": {"host_band_gap_eV": 10.52, "stable_charges": [1, 0, -1], "transition_levels": [{"charges": "+1/0", "above_valence_band_eV": 1.82, "below_conduction_band_eV": 8.7}, {"charges": "0/-1", "above_valence_band_eV": 5.19, "below_conduction_band_eV": 5.33}], "capture_of_a_carrier": {"charge_before": 0, "captures": "electron", "zero_phonon_line_eV": 5.33, "relaxation_energy_eV": 2.07, "mean_phonon_energy_meV": 71, "huang_rhys_factor": 29.0, "classical_barrier_to_nonradiative_capture_eV": 1.28, "emission_peak_if_radiative_eV": 3.26, "emission_width_at_300_K_eV": 0.96}}, "structure": {"cell": {"a": 4.884, "c": 12.482}, "sites": [["Al", "6b", 0, 0, 0], ["F", "18e", 0.4136, 0, 0.25]], "relaxed_in": "r²SCAN", "starting_structure": "a measured one from the Crystallography Open Database"}, "ground_state": {"method": "r²SCAN", "program": "our DFT code", "energy_above_hull_meV_per_atom": 0, "magnetic_order": "none"}, "notes_on_the_results": {"notes": ["VASP then relaxed the perfect cell and three of the defect's structures in HSE06, on the same lattice. The perfect cell's atoms moved by up to 0.01 Å, which gained 0.01 eV, and the defect's structures were given the same moves beforehand. The valence-band top is the perfect cell's highest level, moved by r²SCAN's step from its k-point to the true top. The gap of 10.52 eV is HSE06's by our DFT code on r²SCAN's structure, plus the 0.01 eV by which relaxing widened it at the cell's k-point.", "With r²SCAN, VASP also relaxed the states that are stable or nearly so in a larger supercell, of 152 atoms whose images lie 12.5 Å apart, and corrected them likewise. That changed their energies by 0.00 eV at +1, −0.01 eV at 0 and −0.01 eV at −1. HSE06 wasn't run in that cell, and its energies at those charges are given the same changes.", "As the Fermi level rises through the gap, the defect's charge goes from +1 to 0, then −1. (+1/0) lies 1.82 eV above the valence-band top and 8.70 eV below the conduction-band bottom. (0/−1) lies 5.19 eV above the valence-band top and 5.33 eV below the conduction-band bottom.", "Counting from the valence-band top, the study from r²SCAN's energies, in HSE06's gap of 10.51 eV on r²SCAN's structure, has (+1/0) at 1.89 eV; (0/−1) at 5.23 eV.", "At a charge of −1, it has 2 Al at 1.69 Å, where F had 2 Al at 1.80 Å. At a charge of 0, with one unpaired electron and 92% of the atoms' spin on one O, it has 2 Al at 1.86 Å, where F had 2 Al at 1.80 Å. At a charge of +1, with two unpaired electrons and 88% of the atoms' spin on one O, it has 2 Al at 2.04 Å and 4 F at 2.43 to 2.49 Å, where F had 2 Al at 1.80 Å and 4 F at 2.55 Å.", "The defect's own relaxation in HSE06 gained 0.04 eV at +1, 0.00 eV at 0 and 0.00 eV at −1.", "At a charge of 0 the defect can capture an electron from the conduction-band bottom, which frees 5.33 eV. The atoms then move, by 1.8 amu^½ Å in mass-weighted distance, and give 2.07 eV to phonons, so the emission peaks at 3.26 eV. Of that relaxation, 0.73 eV is the correction for the cell's size, mostly for the ions' polarisation beyond it. The motion and its forces are only those within the cell. By the forces that set off that motion, the phonons' mean energy is 71 meV, and so the Huang–Rhys factor is 29. That makes the band 0.91 eV wide at half its height in the cold, and 0.96 eV at 300 K. The two states' parabolas cross 1.3 eV up, which is the classical barrier to capture without light. Any error in HSE06's gap passes into these energies. Stiff modes rule the phonons' mean energy, so the Huang–Rhys factor is a lower bound. In our one test, HSE06 put the emission of C in GaN 0.6 eV too low.", "HSE06 often makes so wide a gap too narrow, by a few tenths of an eV or, in the widest, by over 2 eV, so levels may lie further from one edge or both than is given, and one just inside the true gap may be missed."]}, "run_times": {"this_property": ["Our DFT code, r²SCAN single point (8 atoms, 5×5×5 k-mesh): 4 s on 4 vCPUs (AMD EPYC).", "Our DFT code, HSE06 single point with band energies (8 atoms, 4×4×4 k-mesh, bands at 1 k-point): 8 s on 16 vCPUs (AMD EPYC).", "Our DFT code, r²SCAN single point with band energies (8 atoms, 6×6×6 k-mesh, bands at 4 k-points): 4 s on 4 vCPUs (AMD EPYC).", "Our DFT code, r²SCAN DFPT Γ-point phonons, permittivity and Born charges with their ground state (8 atoms, 5×5×5 k-mesh, 5×5×5 k-mesh for the density and further k-points of its own for the field's response): 8 s on 16 vCPUs (AMD EPYC).", "pydefect, finite-size charge corrections, 17 runs: 2 to 3 s each on 4 vCPUs, summing to 37 s.", "Its runs, timed or not, include those on the perfect crystal, and the semilocal search for the defect's structures."]}}